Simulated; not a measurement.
{"formula": "Eu3Ni13B2", "space_group": "P6/mmm", "property": "relaxed structure and formation energy", "method": {"name": "r²SCAN", "program": "dft", "known_error": "On magnetic metals in our tests, it missed measured formation enthalpies by 0.08 eV per atom and volumes by 2% on average. Its competing phases and elements may have used any of our builds. Put on one zero, their energies agreed within 0.13 meV per atom in nine of ten, but about one magnetic run in fifty ended in another state."}, "notes": ["A learned potential took the relaxation's first steps, and DFT finished it. No distortion of lower symmetry was looked for, except any that an order of spins or orbitals brings, so the crystal may be unstable against one.", "The hull is built from a list of measured and predicted phases of these elements, in the same method. Most of those were relaxed by a learned potential and then loosely by DFT, which in a few left the potential's cell as it was.", "In our tests the cohesive energies of 22 transition metals missed by 0.4 eV per atom on average, and a compound carries its elements' errors in proportion.", "The states at the Fermi level are averaged over about 0.1 eV.", "A label such as Eu1 counts that element's sites, in the structure's order.", "Our list of phases has no other structure of this formula, so none was compared.", "r²SCAN puts Eu's filled 4f levels too high, which narrows the gap of a compound of divalent Eu or closes it, and its volume can be 5% too small. It also binds trivalent Eu too weakly, by about 0.6 eV for each Eu atom beyond its usual error, in our test against measurement.", "r²SCAN can give a metal moments that are too large, or that the real one lacks, and can choose the wrong order."], "structure": {"cell": {"a": 5.007, "c": 10.714}, "sites": [["Eu", "1a", 0, 0, 0], ["Eu", "2e", 0, 0, 0.3259], ["Ni", "3g", 0.5, 0, 0.5], ["Ni", "4h", "1/3", "2/3", 0.3194], ["Ni", "6i", 0.5, 0, 0.132], ["B", "2c", "1/3", "2/3", 0]], "relaxed_in": "r²SCAN", "before_relaxation": {"source": "a calculated one from the Open Quantum Materials Database", "space_group": "P6/mmm", "cell": {"a": 5.026, "c": 10.792}, "sites": [["Eu", "1a", 0, 0, 0], ["Eu", "2e", 0, 0, 0.3263], ["Ni", "3g", 0.5, 0, 0.5], ["Ni", "4h", "1/3", "2/3", 0.3185], ["Ni", "6i", 0.5, 0, 0.1307], ["B", "2c", "1/3", "2/3", 0]]}}, "values": {"formation_energy_eV_per_atom": -0.235, "energy_above_hull_meV_per_atom": 3, "cohesive_energy_eV_per_atom": 4.65, "band_gap_eV": 0.0, "states_at_fermi_level_per_eV_per_atom": 1.09, "unenhanced_sommerfeld_coefficient_mJ_per_K2_per_mol_of_atoms": 2.58, "density_g_per_cm3": 8.85, "volume_Å3_per_atom": 12.92, "magnetic_order": "ferrimagnetic", "kind_of_order_is_decided_in_this_method": true, "net_moment_μB_per_formula_unit": 16.9, "dimensions_of_bonding": 3, "is_polar": false, "nearest_neighbours_Å": {"Ni–B": 2.02, "Ni–Ni": 2.42, "Eu–Ni": 2.88}, "neighbours": {"Eu1": "12 Ni at 2.88 Å, 6 B at 2.89 Å and 2 Eu at 3.49 Å", "Eu2": "18 Ni (6 at 2.89, 6 at 3.12 and 6 at 3.25 Å) and 2 Eu at 3.49 and 3.73 Å", "Ni1": "8 Ni (4 at 2.42 and 4 at 2.50 Å) and 4 Eu at 3.12 Å [icosahedron]", "Ni2": "9 Ni (3 at 2.42, 3 at 2.47 and 3 at 2.89 Å) and 3 Eu at 2.89 Å", "Ni3": "2 B at 2.02 Å (91° apart), 6 Ni (2 at 2.47 and 4 at 2.50 Å) and 4 Eu (2 at 2.88 and 2 at 3.25 Å) [1 more Ni at 2.83 Å]", "B": "6 Ni at 2.02 Å and 3 Eu at 2.89 Å [BNi₆Eu₃ tricapped trigonal prism]"}, "lowest_mixture_of_other_formulas": [{"formula": "EuNi4B", "space_group": "P6/mmm", "share_of_atoms": 0.667, "formation_energy_eV_per_atom": -0.294, "structure_is_from": "the Materials Project"}, {"formula": "EuNi5", "space_group": "P6/mmm", "share_of_atoms": 0.333, "formation_energy_eV_per_atom": -0.125, "structure_is_from": "the Materials Project"}], "energy_above_that_mixture_meV_per_atom": 3}, "notes_on_the_results": {"notes": ["The formation energy is relative to distorted bcc Eu (antiferromagnetic in r²SCAN), ferromagnetic fcc Ni and α-rhombohedral B.", "The relaxed crystal is itself among the listed phases, one built by analogy with a form of Pr₃Ni₁₃B₂."]}, "run_times": {"relaxation_and_ground_state": ["r²SCAN single point (18 atoms, 75 k-points, spin-polarised): 85 s on 4 vCPUs (AMD EPYC).", "r²SCAN single point, 4 runs (36 atoms, 128 k-points, spin-polarised, light settings): 3.4 to 5.4 min each on 16 vCPUs (AMD EPYC), summing to 16 min.", "r²SCAN relaxation (18 atoms, 256 k-points, spin-polarised, 5 steps): 32 s on 16 vCPUs (AMD EPYC).", "r²SCAN single point, 13 runs (18 atoms, spin-polarised): from 11 s to 74 s (both of those: 256 k-points, light settings) on 16 vCPUs (AMD EPYC), summing to 5.1 min.", "r²SCAN single point with band energies (18 atoms, 500 k-points, bands at 104 k-points, spin-polarised): 43 s on 16 vCPUs (AMD EPYC).", "Together these used 6.0 vCPU-hours."]}}